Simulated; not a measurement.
{"formula": "Cu6AgZn12", "space_group": "R-3", "property": "plasma frequency and Fermi velocity", "method": {"name": "r²SCAN", "program": "The DFT code and BoltzTraP2 26.3.1", "known_error": "In our tests on 28 metals, its plasma frequencies missed the measured ones by 13% in the median and were mostly too high, most of all in the magnets Fe and FeSn, at 1.7 and 2.6 times the measured."}, "notes": ["The sums over the Fermi surface are at 300 K, without spin–orbit coupling. The plasma frequency is Drude's, unscreened. All electrons are taken to have one mean free path λ, which isn't calculated. Correlations that make electrons heavier are left out."], "caution": "Some of these results are doubtful; see the notes after them.", "values": {"plasma_frequency_eV": 8.43, "rms_fermi_velocity_1e5_m_per_s": 12.5, "resistivity_times_mean_free_path_1e-16_ohm_m2": 8.94, "lowest_plasma_frequency_eV": 8.26, "highest_plasma_frequency_eV": 8.78, "resistivity_times_mean_free_path_along_best_axis_1e-16_ohm_m2": 8.33, "resistivity_times_mean_free_path_along_worst_axis_1e-16_ohm_m2": 9.27}, "structure": {"cell": {"a": 11.55, "c": 6.48}, "sites": [["Cu", "18f", 0.0332, 0.2771, 0.3262], ["Ag", "3a", 0, 0, 0], ["Zn", "18f", 0.0134, 0.1438, 0.6602], ["Zn", "18f", 0.0633, 0.5604, 0.6722]], "relaxed_in": "r²SCAN", "starting_structure": "a calculated one from the Alexandria database"}, "ground_state": {"method": "r²SCAN", "program": "dft", "energy_above_hull_meV_per_atom": 52, "magnetic_order": "none"}, "notes_on_the_results": {"notes": ["The plasma frequency is 8.26 eV in the ab plane and 8.78 along c, with a root mean square of 8.43. On their own k-mesh, these sums have 0.23 states per eV and atom at the Fermi level.", "The resistivity times λ is 9.27 × 10⁻¹⁶ Ω m² in the ab plane and 8.33 along c, with a harmonic mean of 8.94.", "A check of the slopes at some points suggests that the interpolation makes the plasma frequency about 3% too low."]}, "run_times": {"this_property": ["r²SCAN single point with band energies, 27 runs (19 atoms, 6×6×6 k-mesh): from 7 s (bands at 60 k-points) to 1.7 min (bands at 825 k-points) on 16 vCPUs, summing to 27 min.", "BoltzTraP2, band interpolation and Boltzmann transport, 4 runs (19 atoms, 7 bands): from 15 s (60 irreducible k-points) to 19 s (400 irreducible k-points) on 4 vCPUs (Intel Xeon), summing to 68 s.", "BoltzTraP2, band interpolation and Boltzmann transport, 2 runs (19 atoms, 7 bands): 38 s (3,299 irreducible k-points) and 6.0 min (10,451 irreducible k-points) on 32 vCPUs.", "Together these used 11 vCPU-hours."]}}